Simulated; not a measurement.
{"formula": "Sr5(BO3)3Cl", "space_group": "C222_1", "property": "Bader charges", "method": {"name": "r²SCAN, with Bader's analysis of the density", "program": "our DFT code", "known_error": "In our tests on over 100 crystals, our DFT code's and VASP's mean charges of an element differed by 0.01 e in the median, and by about 0.3 e at most, in perchlorates, where our DFT code's match a calculation with all the electrons."}, "notes": ["A Bader charge is not an oxidation state: in a salt it's usually smaller, and in an alloy it also counts how the atoms share the space.", "Our own script averages the atoms' charges, and gives any maximum of the density on a bond between two like atoms of a non-metal or metalloid to those atoms.", "The remaining notes are on the crystal's structure and ground state.", "The gap in r²SCAN is typically 20 to 30% too narrow, by our tests."], "structure": {"cell": {"a": 10.015, "b": 14.205, "c": 7.429}, "sites": [["Sr", "4a", 0.2391, 0, 0], ["Sr", "4b", 0, 0.3655, 0.25], ["Sr", "4b", 0, 0.6378, 0.25], ["Sr", "8c", 0.1333, 0.1284, 0.5633], ["B", "4a", 0.6298, 0, 0], ["B", "8c", 0.1971, 0.212, 0.971], ["O", "4a", 0.4909, 0, 0], ["O", "8c", 0.1178, 0.1471, 0.8852], ["O", "8c", 0.1459, 0.2994, 0.0135], ["O", "8c", 0.1703, 0.3097, 0.5105], ["O", "8c", 0.1957, 0.4997, 0.1624], ["Cl", "4b", 0, 0.0528, 0.25]], "relaxed_in": "r²SCAN", "starting_structure": "a measured one from the Crystallography Open Database"}, "values": {"mean_charges_e": {"Sr": 1.64, "B": 2.39, "O": -1.62, "Cl": -0.82}, "mean_basin_volumes_Å3": {"Sr": 16.9, "B": 1.7, "O": 16.2, "Cl": 29.1}}, "ground_state": {"method": "r²SCAN", "program": "our DFT code", "energy_above_hull_meV_per_atom": 0, "magnetic_order": "none"}, "run_times": {"this_property": ["Our DFT code, r²SCAN single point with Bader charges (36 atoms, 72 k-points): 33 s on 16 vCPUs (AMD EPYC)."]}}